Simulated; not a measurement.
{"formula": "MnNi2InN", "space_group": "P4/mmm", "property": "magnetocrystalline anisotropy and orbital moments", "method": {"name": "r²SCAN with spin–orbit coupling, in the projected form, by second variation, summed by tetrahedra", "program": "dft", "known_error": "On 20 ferromagnetic metals in our tests, given their measured structures and orders, it had the measured easy direction for 16 and the anisotropy constant within a factor of two for 10, but another order can reverse its sign. r²SCAN has no unique form for spins that can tilt. On 60 random magnets with small cells, in the DFT code but with smearing, older PAW data and coarser k-meshes, the spin–orbit part in its multicollinear form, which we trust less, differed from the projected form's by a median of 21%, and had the other sign for 6. In the projected form, second variation came within 10% of self-consistent runs for 56 of the 58 of those that had both."}, "notes": ["In the calculated order, spins are opposed in all of the Mn–Mn pairs at 3.84 Å and in none at 3.95 Å. The real crystal's pattern can be another.", "The anisotropy is for 0 K, and includes the dipolar energy. We haven't tested the orbital moments against measurements.", "The remaining notes are on the crystal's structure and ground state.", "r²SCAN can give a metal moments that are too large, or that the real one lacks, and can choose the wrong order."], "values": {"anisotropy_constant_MJ_per_m3": -0.92, "anisotropy_energy_meV_per_magnetic_atom": -0.34, "easy_plane_at_right_angles_to": "c", "direction_is_clear_of_the_k_point_error": true, "orbital_moments_μB": {"spins along c": {"Mn": 0.018}, "spins along a": {"Mn": -0.008}}}, "structure": {"cell": {"a": 3.946, "c": 3.841}, "sites": [["Mn", "1a", 0, 0, 0], ["Ni", "2e", 0, 0.5, 0.5], ["In", "1c", 0.5, 0.5, 0], ["N", "1b", 0, 0, 0.5]], "relaxed_in": "r²SCAN", "starting_structure": "a calculated one from the Alexandria database"}, "ground_state": {"method": "r²SCAN", "program": "dft", "energy_above_hull_meV_per_atom": 112, "magnetic_order": "antiferromagnetic"}, "notes_on_the_results": {"notes": ["Spin–orbit coupling is added to the collinear state by second variation. In r²SCAN the spin moments within atomic spheres are Mn ±2.86, In ±0.04 μB.", "The spins lie in the plane at right angles to c. Along c they cost 0.342 meV per magnetic atom more, so K = −0.92 MJ/m³, to within about 0.02 from the k-points and how they are summed.", "In meV per magnetic atom, the energy along a less that along c is made of −0.289 from spin–orbit coupling in second variation with smearing, +0.007 from removing the smearing and −0.059 from the dipolar fields between the atoms (without a sample's shape). Half the change in each element's spin–orbit energy is Mn −0.318, Ni +0.255, In −0.225, N +0.000. That splits what two elements cause together equally between them, and would add up to the first part if second order were exact.", "Orbital moments are means over a site's atoms, projected on orthogonalised (Löwdin) atomic orbitals, in second variation, and positive where parallel to the atom's spin.", "The dipolar part is summed over the spin density of the run without spin–orbit coupling. It leaves out each atom's field on itself, taking an atom to be all the points that lie nearest to it. With touching spheres as the atoms, it would be −0.084 meV per magnetic atom, in place of −0.059.", "In its projected form, r²SCAN sees the spin density only along the direction that is being tested, so a tilt of the spins away from that direction has no exchange field.", "The finest k-mesh has 3,456 points. The directions' energies are summed on it by tetrahedra, which have no smearing but converge more slowly with the k-mesh. The density, the spin and orbital moments and the elements' shares have a Gaussian smearing of 0.1 eV. The PAW data and the cutoff, of 561 eV, are the defaults of the DFT code."]}, "run_times": {"this_property": ["r²SCAN single point (10 atoms, 432 k-points, spin-polarised): 41 s on 4 vCPUs (Intel Xeon).", "NumPy and SciPy, dipolar sum over the spin density: 8 s on 4 vCPUs (Intel Xeon).", "r²SCAN single point with force-theorem magnetic anisotropy, continued from the converged state (10 atoms, 432 k-points, 3,456-point k-mesh for the non-self-consistent bands, spin-polarised): 4.9 min on 4 vCPUs (Intel Xeon).", "Together these used 23 vCPU-minutes."]}}